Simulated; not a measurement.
{"formula": "B6H10", "space_group": "Cmc2_1", "property": "refractive index and optical absorption", "method": {"name": "r²SCAN+rVV10 by independent particles, moved to HSE06's gap, without excitons, local fields, phonons or spin–orbit coupling", "program": "dft", "known_error": "In our tests on three crystals of molecules or rare-gas atoms the refractive index was 6 to 9% too high, partly because their relaxed cells are denser than the measured ones."}, "notes": ["The onsets rest on HSE06's gap, which is too narrow in such crystals, and leave out excitons, which lower a real edge and so take back much of that error, or reverse it. In our two tests, that gap lay 0.3 and 0.4 eV above the measured edge of absorption.", "Coordinates of k are in the reciprocal axes of the conventional cell.", "The remaining notes are on the crystal's structure and ground state.", "A real form can lie above another if it is made at high pressure or temperature. DFT can also misrank two forms, as r²SCAN puts rutile above anatase, and hcp Co above bcc.", "In a crystal of molecules, the gap in r²SCAN+rVV10 was typically 35 to 45% narrower than by G₀W₀ in our tests."], "values": {"refractive_index_at_long_wavelengths": 1.72, "electronic_permittivity": 2.95, "refractive_index_at_589_nm": 1.75, "refractive_index_at_589_nm_by_polarisation": {"along a": 1.79, "along b": 1.75, "along c": 1.71}, "birefringence_at_long_wavelengths": 0.066, "birefringence_at_589_nm": 0.078, "abbe_number": 34, "onset_of_direct_absorption_at_1_per_μm_eV": 5.0, "onset_above_band_gap_eV": 0.23, "onset_of_direct_absorption_at_10_per_μm_eV": 5.11, "direct_absorption_at_589_nm_per_μm": 0, "efficiency_of_an_ideal_solar_cell_0.5_μm_thick_by_direct_absorption_percent": 0.0}, "structure": {"cell": {"a": 7.489, "b": 9.012, "c": 8.327}, "sites": [["B", "4a", 0, 0.1931, 0], ["B", "4a", 0, 0.2526, 0.1992], ["B", "8b", 0.1094, 0.4302, 0.2022], ["B", "8b", 0.188, 0.2892, 0.0803], ["H", "4a", 0, 0.0699, 0.9506], ["H", "4a", 0, 0.1671, 0.3076], ["H", "8b", 0.1267, 0.2663, 0.9272], ["H", "8b", 0.1653, 0.2601, 0.5777], ["H", "8b", 0.1795, 0.4357, 0.0558], ["H", "8b", 0.2153, 0.4769, 0.2954]], "relaxed_in": "r²SCAN+rVV10", "starting_structure": "a calculated one from the Materials Project"}, "ground_state": {"method": "r²SCAN+rVV10", "program": "dft", "energy_above_hull_meV_per_atom": 47, "magnetic_order": "none"}, "notes_on_the_results": {"notes": ["Every transition is moved up by 0.78 eV, which makes the least direct gap 4.77 eV, as in HSE06. That is also its band gap.", "The transition across r²SCAN+rVV10's least direct gap, at the zone-boundary point k = (0, 1, 0), is forbidden or nearly so: its Kane energy 2|p|²/m is under 0.01 eV. The first transition at that point whose mean Kane energy is 1 eV or more lies 2.21 eV higher.", "Some polarisation reaches 1 per μm at 4.98 eV, and at 5.18 eV all of them do, a spread of 0.20 eV. By axis, it is first reached at 4.98 eV along a, 5.14 eV along b and 5.18 eV along c.", "Up to 12 eV, the mean ε₂, smoothed by 0.1 eV, has peaks of 2.1 at 5.5 eV, 3.8 at 8.5 eV, 5.5 at 10.4 eV and 5.3 at 11.0 eV.", "The remaining notes are on the crystal's structure and ground state.", "Another structure of this formula, one from the Materials Project in space group P2_1/c, made of separate B₉H₁₅ molecules, lies 29 meV per atom below the crystal."]}, "run_times": {"this_property": ["HSE06 single point with band energies (32 atoms, 24 k-points, bands at 2 k-points): 8 s on 16 vCPUs (AMD EPYC).", "r²SCAN+rVV10 single point with independent-particle optics (32 atoms, 60 k-points, 30-point k-mesh for the optics, 101 bands, k·p interpolation between the k-points): 56 s on 4 vCPUs (AMD EPYC).", "r²SCAN+rVV10 single point with independent-particle optics (32 atoms, 60 k-points, 1 k-point for the optics, 47 empty bands): 10 s on 16 vCPUs (AMD EPYC).", "Together these used 8.5 vCPU-minutes."]}}